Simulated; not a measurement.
{"title": "Surface group's replacement, on AlN(10-10), with one NH₂ on each top Al and one H on each top N: H₂S replaces a surface NH₂ with SH, releasing NH₃", "sort": "surface group's replacement", "process": "Steps of this sort occur in a surface's treatment before or during atomic layer deposition. These molecules and this surface are one of many combinations that were calculated for comparison, and need not be a working process.", "equation": "NH₂* + H₂S → SH* + NH₃", "notation": "A star marks what is bound to the surface.", "surface": "AlN(10-10), with one NH₂ on each top Al and one H on each top N", "molecules": ["H₂S, hydrogen sulfide", "NH₃, ammonia"], "series": [{"series": "on several surfaces: H₂S replaces a surface NH₂ with SH, releasing NH₃", "what_changes": "the surface", "here": "AlN(10-10), with one NH₂ on each top Al and one H on each top N"}, {"series": "on AlN(10-10), with one NH₂ on each top Al and one H on each top N: HY replaces a surface NH₂ with Y, releasing NH₃", "what_changes": "the molecule HY", "here": "H₂S"}], "method": {"slab": "The slab was cut from the bulk crystal, with 4 bilayers and the same ending on its back. That and the lowest 2 bilayers are held. The best arrangements from annealing with the learned potential PET-MAD-S were at most 0.01 eV lower in DFT. The cell has r²SCAN+rVV10's own lattice constants. For this record DFT relaxed all but the 72 held atoms of the slab's 144 (Al₄₈N₆₀H₃₆), in a periodic cell of 10.56 by 9.95 Å at 118° (0.93 nm²) that is 27.5 Å high. Any DFT that went into making the slab beforehand, as for its lattice constants, was done in our DFT code, another plane-wave PAW code.", "dft": "Plane-wave PAW DFT in VASP 6.6.1, with a cutoff of 500 eV, the Γ point alone, Gaussian smearing of 0.01 eV and a dipole correction. Each gas is one molecule in a box, at the same cutoff. The PAW datasets are VASP's Al, H_GW, N_GW_new and S_h, whose projectors are applied in real space on slabs. Structures were converged on r²SCAN+rVV10's own forces, to 0.03 eV/Å unless a doubt says otherwise, by our optimiser, in which a learned potential only chooses the next point. Each energy is then a single point from a fresh start, with its total moment held at a whole number. Where a closed shell on a slab had orbitals that polarise easily, or a narrow gap, a start with opposed moments was tried too, and a triplet if that won, if the gap was narrow or, in r²SCAN+rVV10, if one atom had filled and empty levels close together. A molecule with a small gap was tried at other total moments. Other methods began from r²SCAN+rVV10's moments, and on a slab kept an open shell's total. The lowest state is given, and that search can miss a lower one. The values in HSE06-D3(BJ), rev-vdW-DF2 and RPBE are such single points on r²SCAN+rVV10's structures, and not those methods' own minima or saddles. RPBE has no dispersion term, so can put a state that dispersion binds, as it does a large adsorbed molecule, far too high. Short launches in RPBE start each run, seed its spins, and print the charges of r²SCAN+rVV10's orbitals, which they then hold still. Their energies and forces, of which VASP can warn, aren't used.", "search": "Paths were searched with the potential PET-MAD (PET-MAD-S 1.6, learned from r²SCAN without spin), with D3(BJ) added. From 2 choices of reacting atoms it relaxed 210 poses with the bonds half made, tried to climb from 24 of them to saddles, and drove the bonds from 20 other starts, and found 7 paths, repeats included. The choices were of these sorts: in place of an NH₂ bonded to one Al, with the molecule's hydrogen going straight to the NH₂; in place of an NH₂ bonded to one Al, with the molecule's proton passed on by an NH₂ bonded to one Al. A second learned potential made 90 further searches for saddles and relaxed 200 poses of the adsorbed gas. 4 of the lowest paths were then tried in DFT. The record gives one that runs downhill from the gas if there is one, and otherwise the lowest, preferring those without side reactions. Each saddle has a negative curvature in DFT, and was followed down on both sides. A lower path, or another reaction altogether, may exist. Any barrier between the gas and the path's start wasn't searched for in DFT.", "zero_point_terms": "They are harmonic, from the vibrations of 11 atoms at and around the reacting bonds, with all the others held. Each is for r²SCAN+rVV10's own states, and needn't suit a method whose value is between others. DFT's are from central differences of 0.03 Å, which soften the turning of an X–H, so that a free H₂'s or HF's reads up to about 200i cm⁻¹. "}, "known_errors": ["This sort of step hasn't been checked against measurements. Where 17 of our saddles' energies from the gas were set against experiments, mostly for small molecules on silicon and metals, r²SCAN+rVV10 was off by 0.38 eV on average (70% of their mean size), and too low in 16. On the same structures the error was 0.30 eV (55%) in rev-vdW-DF2, 0.28 eV (51%) in RPBE. These checks, and any counts of repeated searches, are from calculations in our DFT code, another code. On our DFT code's structures for 81 cases, VASP's barriers and energies differed from that code's by a mean 0.016 eV in r²SCAN+rVV10 (1.4% of their mean size), by 0.009 eV or less in HSE06-D3(BJ) and RPBE (under 1%), and by 0.031 eV in rev-vdW-DF2 (3%). In the 38 quickest of 64 cases that were repeated whole, r²SCAN+rVV10's values differed by a median 0.013 eV (1%). But three of those searches ended with another path or site, and had values up to fourfold, or 1.5 eV, apart.", "In 97 random steps of this kind, searched with one potential, a second search with twice the tries found a path more than 0.1 eV lower, or one with no barrier, in 16, where barriers averaged 0.9 eV. Three slower ones hadn't ended, and neither search can find a mechanism that wasn't among its routes.", "In our DFT code, a finer k-mesh moved barriers and reaction energies by under 0.01 eV on average (under 1%), and by 0.17 eV at most.", "Energies are electronic ones, extrapolated to no smearing, with no zero-point, thermal or entropy terms and no spin–orbit coupling. They hold for this slab and coverage, and the slab's size wasn't varied for this case."], "reacting_bonds": {"site_and_mechanism": "in place of an NH₂ bonded to one Al, with the molecule's hydrogen going straight to the NH₂", "bonds_to_form": ["H146–N103", "Al87–S145"], "bonds_to_break": ["S145–H146"], "bonds_free_to_break_or_stay": ["Al87–N103"]}, "outcome": "Two saddles were found on the path.", "values": [{"quantity": "barrier", "definition": "The energy of saddle 2 less that of intermediate 1. It's the path's largest rise from a minimum to a later saddle.", "eV": {"r²SCAN+rVV10": 1.12, "HSE06-D3(BJ)": 1.1, "rev-vdW-DF2": 1.09, "RPBE": 1.26}, "agreement": "The slab's 3 methods with dispersion span 0.03 eV, or 3% of r²SCAN+rVV10's value.", "zero_point_term_to_add_eV": {"r²SCAN+rVV10": 0.03}}, {"quantity": "saddle's energy from the gas", "definition": "The energy of saddle 2 less that of the reactants apart. It's negative where the saddle lies below the gas's level.", "eV": {"r²SCAN+rVV10": 0.62, "HSE06-D3(BJ)": 0.5, "rev-vdW-DF2": 0.64, "RPBE": 1.31}, "agreement": "The slab's 3 methods with dispersion agree on the sign, and span 0.14 eV, or 23% of r²SCAN+rVV10's value. RPBE, without dispersion, has the same sign as r²SCAN+rVV10.", "zero_point_term_to_add_eV": {"r²SCAN+rVV10": 0.16}}, {"quantity": "reverse barrier", "definition": "The energy of saddle 2 less that of the path's end. It's the largest such rise on the way back from the path's end.", "eV": {"r²SCAN+rVV10": 1.21, "HSE06-D3(BJ)": 1.23, "rev-vdW-DF2": 1.19, "RPBE": 1.45}, "agreement": "The slab's 3 methods with dispersion span 0.04 eV, or 3% of r²SCAN+rVV10's value.", "zero_point_term_to_add_eV": {"r²SCAN+rVV10": 0.02}}, {"quantity": "largest rise", "definition": "Each method's own largest rise from one state to a later one, between the reactants and the products, among the states that it calculated. In r²SCAN+rVV10 it's from intermediate 1 to saddle 2.", "eV": {"r²SCAN+rVV10": 1.12, "HSE06-D3(BJ)": 1.1, "rev-vdW-DF2": 1.09, "RPBE": 1.31}, "agreement": "The slab's 3 methods with dispersion span 0.03 eV, or 3% of r²SCAN+rVV10's value.", "zero_point_term_to_add_eV": {"r²SCAN+rVV10": 0.03}}, {"quantity": "adsorption energy", "definition": "The energy of the adsorbed complex less that of the reactants apart. It's negative where the gas binds, before it reacts. Only places near the reacting sites were searched.", "eV": {"r²SCAN+rVV10": -0.37, "HSE06-D3(BJ)": -0.4, "rev-vdW-DF2": -0.33, "RPBE": 0.04}, "agreement": "The slab's 3 methods with dispersion agree on the sign, and span 0.07 eV, or 19% of r²SCAN+rVV10's value. RPBE, without dispersion, has the opposite sign to r²SCAN+rVV10.", "zero_point_term_to_add_eV": {"r²SCAN+rVV10": 0.05}}, {"quantity": "reaction energy", "definition": "The energy of the products apart less that of the reactants apart. It's negative where the step releases energy. The surface after was relaxed from this path's end, and may not be in its lowest form.", "eV": {"r²SCAN+rVV10": -0.18, "HSE06-D3(BJ)": -0.33, "rev-vdW-DF2": -0.17, "RPBE": -0.11}, "agreement": "The slab's 3 methods with dispersion agree on the sign, and span 0.16 eV, or 89% of r²SCAN+rVV10's value. RPBE, without dispersion, has the same sign as r²SCAN+rVV10.", "zero_point_term_to_add_eV": {"r²SCAN+rVV10": 0.07}}, {"quantity": "reaction energy to the lowest product found", "definition": "The same equation's energy, to the lowest product of a separate search over sites and conformers, which a learned potential proposed and DFT relaxed. No path to that product was calculated. This case's series take this value. Its route or site, before it relaxed: in place of an NH₂ bonded to one Al, with the molecule's hydrogen going straight to the NH₂. In it Al87 is bonded to N83, N93, N81 and S145; S145 is bonded to H147 and Al87.", "eV": {"r²SCAN+rVV10": -0.36, "HSE06-D3(BJ)": -0.5, "rev-vdW-DF2": -0.35, "RPBE": -0.27}, "agreement": "The slab's 3 methods with dispersion agree on the sign, and span 0.15 eV, or 42% of r²SCAN+rVV10's value. RPBE, without dispersion, has the same sign as r²SCAN+rVV10."}, {"quantity": "reaction energy before anything leaves", "definition": "The energy of the path's end less that of the reactants apart.", "eV": {"r²SCAN+rVV10": -0.59, "HSE06-D3(BJ)": -0.73, "rev-vdW-DF2": -0.55, "RPBE": -0.14}, "agreement": "The slab's 3 methods with dispersion agree on the sign, and span 0.18 eV, or 31% of r²SCAN+rVV10's value. RPBE, without dispersion, has the same sign as r²SCAN+rVV10.", "zero_point_term_to_add_eV": {"r²SCAN+rVV10": 0.14}}, {"quantity": "desorption energy of what leaves", "definition": "The energy of the products apart less that of the path's end. It includes the surface's relaxation afterwards, and no barrier to it was searched for.", "eV": {"r²SCAN+rVV10": 0.42, "HSE06-D3(BJ)": 0.4, "rev-vdW-DF2": 0.38, "RPBE": 0.02}, "agreement": "The slab's 3 methods with dispersion agree on the sign, and span 0.04 eV, or 10% of r²SCAN+rVV10's value.", "zero_point_term_to_add_eV": {"r²SCAN+rVV10": -0.07}}], "rate_constants": {"about": "log₁₀ of rates in s⁻¹ over one saddle at one site, by harmonic transition-state theory. Each takes its method's energies, and r²SCAN+rVV10's quantum vibrations of the atoms that the zero-point terms cover, with those under 50 cm⁻¹ raised to that. The spread is that of the methods with dispersion. It isn't the whole error, since tunnelling, other paths, anharmonic motion and the other atoms' entropy are left out. None is given where a barrier is too low for the theory, or from a molecule that the method binds by under 3kT. They haven't been checked against measurements, and aren't rates of growth or etching.", "tables": [{"of": "From the gas over saddle 2. It's for a free site and an ideal gas at 1 Torr, and holds while adsorbed molecules mostly desorb again. None is given where they would mostly fill the site.", "rates": [{"celsius": 100, "log10_per_second": {"r²SCAN+rVV10": -8.9, "HSE06-D3(BJ)": -7.3, "rev-vdW-DF2": -9.2, "RPBE": -18.3}, "spread_in_decades": 1.9}, {"celsius": 200, "log10_per_second": {"r²SCAN+rVV10": -6.7, "HSE06-D3(BJ)": -5.4, "rev-vdW-DF2": -7.0, "RPBE": -14.1}, "spread_in_decades": 1.6}, {"celsius": 300, "log10_per_second": {"r²SCAN+rVV10": -5.2, "HSE06-D3(BJ)": -4.2, "rev-vdW-DF2": -5.5, "RPBE": -11.4}, "spread_in_decades": 1.3}, {"celsius": 400, "log10_per_second": {"r²SCAN+rVV10": -4.2, "HSE06-D3(BJ)": -3.3, "rev-vdW-DF2": -4.4, "RPBE": -9.4}, "spread_in_decades": 1.1}]}, {"of": "From intermediate 1 over saddle 2.", "rates": [{"celsius": 100, "log10_per_second": {"r²SCAN+rVV10": -3.3, "HSE06-D3(BJ)": -3.0, "rev-vdW-DF2": -2.9, "RPBE": null}, "spread_in_decades": 0.4}, {"celsius": 200, "log10_per_second": {"r²SCAN+rVV10": 0.0, "HSE06-D3(BJ)": 0.2, "rev-vdW-DF2": 0.3, "RPBE": null}, "spread_in_decades": 0.3}, {"celsius": 300, "log10_per_second": {"r²SCAN+rVV10": 2.2, "HSE06-D3(BJ)": 2.3, "rev-vdW-DF2": 2.4, "RPBE": null}, "spread_in_decades": 0.2}, {"celsius": 400, "log10_per_second": {"r²SCAN+rVV10": 3.7, "HSE06-D3(BJ)": 3.8, "rev-vdW-DF2": 3.9, "RPBE": null}, "spread_in_decades": 0.2}]}, {"of": "Backwards from the path's end over saddle 2. The molecule can desorb instead, so this doesn't rank gases by how readily they react.", "rates": [{"celsius": 100, "log10_per_second": {"r²SCAN+rVV10": -5.1, "HSE06-D3(BJ)": -5.3, "rev-vdW-DF2": -4.8, "RPBE": null}, "spread_in_decades": 0.5}, {"celsius": 200, "log10_per_second": {"r²SCAN+rVV10": -1.7, "HSE06-D3(BJ)": -1.8, "rev-vdW-DF2": -1.4, "RPBE": null}, "spread_in_decades": 0.4}, {"celsius": 300, "log10_per_second": {"r²SCAN+rVV10": 0.5, "HSE06-D3(BJ)": 0.4, "rev-vdW-DF2": 0.8, "RPBE": null}, "spread_in_decades": 0.4}, {"celsius": 400, "log10_per_second": {"r²SCAN+rVV10": 2.1, "HSE06-D3(BJ)": 2.0, "rev-vdW-DF2": 2.3, "RPBE": null}, "spread_in_decades": 0.3}]}]}, "notes": ["Where two minima follow each other on the path, the saddle between them wasn't located. They can differ in conformation or in bonding.", "HSE06-D3(BJ)'s exact exchange is on VASP's coarser grid (PRECFOCK = Fast). "], "states": {"about": "All of these are r²SCAN+rVV10's, unless a key names another method. An atom's number is its place in the cell, and a bonded neighbour is any atom within about 1.3 times the sum of the covalent radii, which at a saddle can be a mere contact. Energies count from the surface before the step, with any arriving gas far away. An imaginary wavenumber is from DFT's curvature along a direction that the optimiser's model gave, so its size is roughly a lower limit. Stiff vibrations are the harmonic ones above 1300 cm⁻¹, of the atoms around the reacting bonds alone. A slab's gap and edges are those of the whole thin slab at its k-points, surface states and underside included, so they aren't the material's own. Where a molecule has no bound empty level, its LUMO is a state of its box. The dipole is the whole cell's, and is positive where its positive end is on top. Bader's charges are from VASP's smooth valence density, in basins that critic2 found, and in tests lay up to 0.23 e from those of our DFT code (about 6% of Si's, and 10% of H's). ", "in_order": [{"state": "the surface before the step", "is": "a minimum", "lengths_Å": {"Al87–N103": 1.83}, "stiff_vibrations_per_cm": [1570, 3307, 3446, 3555], "bonded_neighbours_Å": {"Al87": "N103 1.83, N83 1.89, N81 1.90, N93 1.90", "N103": "H105 1.01, H104 1.02, Al87 1.83"}, "bader_charges_e": {"Al87": 2.42, "N103": -1.62}, "gap_eV": {"r²SCAN+rVV10": 4.14, "HSE06-D3(BJ)": 4.91}, "band_edges_from_the_vacuum_eV": {"r²SCAN+rVV10": {"highest_filled": -5.28, "lowest_empty": -1.14}, "HSE06-D3(BJ)": {"highest_filled": -5.93, "lowest_empty": -1.01}}, "dipole_e_Å": 0.0}, {"state": "the arriving gas", "is": "a molecule of H₂S", "lengths_Å": {"S145–H146": 1.34}, "stiff_vibrations_per_cm": [2692, 2705], "bonded_neighbours_Å": {"S145": "H146 1.34, H147 1.34", "H146": "S145 1.34"}, "bader_charges_e": {"S145": 0.12, "H146": -0.06}, "homo_lumo_gap_eV": {"r²SCAN+rVV10": 6.15, "HSE06-D3(BJ)": 6.45}}, {"state": "the adsorbed complex", "is": "a minimum off the path, the lowest that was found with the gas whole, which may lie at another site", "energy_eV": -0.37, "lengths_Å": {"S145–H146": 1.36, "H146–N112": 2.13, "S145–H111": 2.71}, "stiff_vibrations_per_cm": [1567, 2389, 2663, 3299, 3442, 3550], "bonded_neighbours_Å": {"H111": "N109 1.02", "N112": "H114 1.02, H113 1.02, Al90 1.85", "S145": "H147 1.34, H146 1.36", "H146": "S145 1.36"}, "bader_charges_e": {"H111": 0.41, "N112": -1.61, "S145": -0.03, "H146": 0.04, "sum over the atoms from the gas": -0.03}, "gap_eV": {"r²SCAN+rVV10": 4.13, "HSE06-D3(BJ)": 4.91}, "dipole_e_Å": -0.25}, {"state": "the path's start", "is": "a minimum", "energy_eV": -0.3, "lengths_Å": {"H146–N103": 3.66, "Al87–S145": 4.83, "S145–H146": 1.35, "Al87–N103": 1.83}}, {"state": "saddle 1", "is": "a saddle", "energy_eV": -0.22, "lengths_Å": {"H146–N103": 1.99, "Al87–S145": 4.44, "S145–H146": 1.38, "Al87–N103": 1.82}, "angles_deg": {"S145–H146–N103": 168, "Al87–N103–H146": 110, "H146–S145–Al87": 15, "N103–Al87–S145": 43}, "stiff_vibrations_per_cm": [1506, 2169, 2678, 3377, 3479, 3601], "bonded_neighbours_Å": {"Al87": "N103 1.82, N83 1.89, N81 1.90, N93 1.90", "N103": "H105 1.01, H104 1.01, Al87 1.82", "S145": "H147 1.34, H146 1.38", "H146": "S145 1.38"}, "bader_charges_e": {"Al87": 2.42, "N103": -1.6, "S145": -0.06, "H146": 0.09}, "gap_eV": {"r²SCAN+rVV10": 4.01, "HSE06-D3(BJ)": 4.79}, "dipole_e_Å": -0.07}, {"state": "intermediate 1", "is": "a minimum", "energy_eV": -0.5, "lengths_Å": {"H146–N103": 1.09, "Al87–S145": 3.98, "S145–H146": 2.0, "Al87–N103": 1.92}, "stiff_vibrations_per_cm": [1359, 1548, 1619, 2373, 2674, 3127, 3198, 3399], "bonded_neighbours_Å": {"Al87": "N83 1.86, N81 1.87, N93 1.89, N103 1.92", "N103": "H104 1.02, H105 1.03, H146 1.09, Al87 1.92", "S145": "H147 1.34", "H146": "N103 1.09"}, "bader_charges_e": {"Al87": 2.41, "N103": -1.57, "S145": -0.59, "H146": 0.49}, "gap_eV": {"r²SCAN+rVV10": 3.16, "HSE06-D3(BJ)": 3.71}, "dipole_e_Å": -0.58}, {"state": "intermediate 2", "is": "a minimum", "energy_eV": -0.45, "lengths_Å": {"H146–N103": 1.03, "Al87–S145": 4.01, "S145–H146": 3.52, "Al87–N103": 1.91}}, {"state": "saddle 2", "is": "a saddle", "energy_eV": 0.62, "lengths_Å": {"H146–N103": 1.05, "Al87–S145": 2.53, "S145–H146": 2.85, "Al87–N103": 2.33}, "angles_deg": {"S145–H146–N103": 73, "Al87–N103–H146": 95, "H146–S145–Al87": 59, "N103–Al87–S145": 68}, "stiff_vibrations_per_cm": [1335, 1589, 1680, 2665, 2834, 3371, 3403, 3484], "bonded_neighbours_Å": {"Al87": "N83 1.93, N93 1.94, N81 1.96, N103 2.33, S145 2.53", "N103": "H104 1.02, H105 1.02, H146 1.05, Al87 2.33", "S145": "H147 1.34, Al87 2.53", "H146": "N103 1.05"}, "bader_charges_e": {"Al87": 2.4, "N103": -1.43, "S145": -0.67, "H146": 0.52}, "gap_eV": {"r²SCAN+rVV10": 4.06, "HSE06-D3(BJ)": 4.74}, "dipole_e_Å": -0.17}, {"state": "the path's end", "is": "a minimum", "energy_eV": -0.59, "lengths_Å": {"H146–N103": 1.02, "Al87–S145": 2.27, "S145–H146": 2.99, "Al87–N103": 4.84}, "stiff_vibrations_per_cm": [1640, 1668, 2633, 3377, 3434, 3501, 3555], "bonded_neighbours_Å": {"Al87": "N81 1.87, N83 1.88, N93 1.89, S145 2.27", "N103": "H104 1.02, H105 1.02, H146 1.02", "S145": "H147 1.35, Al87 2.27", "H146": "N103 1.02"}, "bader_charges_e": {"Al87": 2.38, "N103": -1.27, "S145": -0.71, "H146": 0.44}, "gap_eV": {"r²SCAN+rVV10": 3.96, "HSE06-D3(BJ)": 4.73}, "dipole_e_Å": -0.1}, {"state": "the surface after the step", "is": "a minimum", "lengths_Å": {"Al87–S145": 2.27}, "stiff_vibrations_per_cm": [2637, 3445], "bonded_neighbours_Å": {"Al87": "N81 1.87, N83 1.88, N93 1.90, S145 2.27", "S145": "H147 1.34, Al87 2.27"}, "bader_charges_e": {"Al87": 2.38, "S145": -0.71}, "gap_eV": {"r²SCAN+rVV10": 4.07, "HSE06-D3(BJ)": 4.84}, "band_edges_from_the_vacuum_eV": {"r²SCAN+rVV10": {"highest_filled": -5.62, "lowest_empty": -1.55}, "HSE06-D3(BJ)": {"highest_filled": -6.3, "lowest_empty": -1.46}}, "dipole_e_Å": -0.23}, {"state": "the leaving gas", "is": "a molecule of NH₃", "lengths_Å": {"H146–N103": 1.01}, "stiff_vibrations_per_cm": [1661, 1665, 3448, 3570, 3571], "bonded_neighbours_Å": {"N103": "H104 1.01, H146 1.01, H105 1.01", "H146": "N103 1.01"}, "bader_charges_e": {"N103": -1.22, "H146": 0.41}, "homo_lumo_gap_eV": {"r²SCAN+rVV10": 6.21, "HSE06-D3(BJ)": 6.75}}]}, "structures": {"about": "Positions in Å of the reacting groups and the atoms that hold them, with the vacuum along +z. The slab is periodic in its plane, so two bonded atoms may be printed a cell apart. The minima and saddles are r²SCAN+rVV10's.", "the path's start": "N81 -0.49 7.53 16.61; N83 2.25 8.99 16.61; Al87 0.61 8.76 17.54; N93 -0.29 10.42 17.43; N103 1.00 8.24 19.25; H104 1.96 8.43 19.55; H105 0.40 8.52 20.02; S145 1.26 11.48 21.49; H146 0.16 11.49 20.70; H147 0.85 10.38 22.14", "saddle 1": "N81 -0.49 7.53 16.61; N83 2.25 8.99 16.61; Al87 0.62 8.76 17.53; N93 -0.30 10.43 17.42; N103 1.01 8.42 19.28; H104 1.96 8.33 19.62; H105 0.34 8.07 19.94; S145 1.07 11.12 21.27; H146 0.99 10.11 20.33; H147 0.32 10.43 22.14", "saddle 2": "N81 -0.49 7.56 16.69; N83 2.21 8.97 16.69; Al87 0.60 8.79 17.75; N93 -0.33 10.45 17.34; N103 0.65 7.20 19.45; H104 1.19 7.58 20.22; H105 0.81 6.19 19.45; S145 0.70 9.87 20.03; H146 -0.38 7.26 19.67; H147 1.03 11.14 19.75", "the path's end": "N81 -0.50 7.52 16.62; N83 2.23 8.99 16.62; Al87 0.58 8.79 17.49; N93 -0.30 10.46 17.39; N103 0.81 5.37 20.91; H104 1.07 6.17 21.47; H105 0.51 4.64 21.55; S145 0.66 8.50 19.74; H146 -0.02 5.66 20.39; H147 1.20 9.71 19.94"}, "notes_on_the_results": {"doubts": ["The barrier counts from intermediate 1, in which a bond has already changed, and which lies 0.14 eV below the whole adsorbed gas."]}, "run_times": ["search for the step's paths with the learned potential PET-MAD and D3(BJ) (147 atoms): 9,204 s on 16 vCPUs (AMD EPYC).", "first guesses at the step's saddles with the learned potential PET-MAD and D3(BJ) (147 atoms): 572 s on 16 vCPUs (AMD EPYC).", "searches for saddles and their ends with a learned potential, and not DFT, 2 runs (147 atoms): 13 to 306 s each on one shared H100.", "relaxations with a learned potential, and not DFT, 2 runs (143 to 147 atoms): 28 to 49 s each on one shared H100.", "checks of the proposed structures with the learned potential PET-MAD and D3(BJ), 2 runs (147 atoms): 41 to 61 s each on 8 vCPUs (AMD EPYC).", "r²SCAN+rVV10 relaxation in VASP, with the learned potential PET-MAD choosing the steps, 10 runs (143 to 147 atoms): 225 to 571 s each on 32 vCPUs (AMD EPYC, Intel Xeon).", "r²SCAN+rVV10 single point in VASP, after a rough start in RPBE, 16 runs (143 to 147 atoms): 128 to 289 s each on 32 vCPUs (AMD EPYC, Intel Xeon).", "r²SCAN+rVV10 relaxation of a molecule in VASP, with the learned potential PET-MAD choosing the steps, 2 runs (3 to 4 atoms): 68 to 137 s each on 8 vCPUs (AMD EPYC, Intel Xeon).", "r²SCAN+rVV10 single point of a molecule in VASP, after a rough start in RPBE, 2 runs (3 to 4 atoms): 72 to 106 s each on 8 vCPUs (AMD EPYC, Intel Xeon).", "r²SCAN+rVV10 search for saddles and their ends in VASP, with the learned potential PET-MAD choosing the steps (147 atoms): 7,026 s on 32 vCPUs (AMD EPYC).", "search for the lowest product with the learned potential PET-MAD and D3(BJ) (147 atoms): 609 s on 16 vCPUs (AMD EPYC).", "rev-vdW-DF2 single point in VASP, after a rough start in RPBE, 8 runs (143 to 147 atoms): 128 to 213 s each on 16 vCPUs (AMD EPYC, Intel Xeon).", "RPBE single point in VASP, after a rough start in RPBE, 8 runs (143 to 147 atoms): 92 to 167 s each on 16 vCPUs (AMD EPYC, Intel Xeon).", "HSE06-D3(BJ) single point in VASP, after a rough start in RPBE, 8 runs (143 to 147 atoms): 241 to 464 s each on 32 vCPUs (AMD EPYC, Intel Xeon).", "rev-vdW-DF2 single point of a molecule in VASP, after a rough start in RPBE, 2 runs (3 to 4 atoms): 44 to 45 s each on 8 vCPUs (Intel Xeon).", "RPBE single point of a molecule in VASP, after a rough start in RPBE, 2 runs (3 to 4 atoms): 30 to 32 s each on 8 vCPUs (Intel Xeon).", "HSE06-D3(BJ) single point of a molecule in VASP, after a rough start in RPBE, 2 runs (3 to 4 atoms): 36 to 40 s each on 8 vCPUs (Intel Xeon).", "r²SCAN+rVV10 force constants by finite differences in VASP, 7 runs (143 to 147 atoms): 2,194 to 5,562 s each on 32 vCPUs (AMD EPYC, Intel Xeon).", "r²SCAN+rVV10 force constants by finite differences in VASP, 2 runs (3 to 4 atoms): 547 to 723 s each on 8 vCPUs (Intel Xeon)."]}